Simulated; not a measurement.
{"formula": "La4Cu5Sb8", "space_group": "P4mm", "property": "relaxed structure and formation energy", "method": {"name": "r²SCAN", "program": "dft", "known_error": "On compounds other than oxides and halides in our tests, it missed measured formation enthalpies by 0.06 eV per atom and volumes by 1.6% on average. Its competing phases and elements may have used any of our builds. Put on one zero, their energies agreed within 0.13 meV per atom in nine of ten, but about one magnetic run in fifty ended in another state."}, "notes": ["A learned potential took the relaxation's first steps, and DFT finished it. No distortion of lower symmetry was looked for, except any that an order of spins or orbitals brings, so the crystal may be unstable against one.", "The values with spin–orbit coupling rest on a further run, with no atom moved. All the others leave it out.", "The hull is built from a list of measured and predicted phases of these elements, in the same method. Most of those were relaxed by a learned potential and then loosely by DFT, which in a few left the potential's cell as it was.", "In our tests the cohesive energies of 22 transition metals missed by 0.4 eV per atom on average, and a compound carries its elements' errors in proportion.", "The states at the Fermi level are averaged over about 0.1 eV.", "A label such as La1 counts that element's sites, in the structure's order.", "The formation energy is relative to double hcp La, fcc Cu and rhombohedral Sb.", "Our list of phases has no other structure of this formula, so none was compared.", "The relaxed crystal is itself among the listed phases, one from the Materials Project."], "structure": {"cell": {"a": 4.421, "c": 21.077}, "sites": [["La", "1a", 0, 0, 0], ["La", "1a", 0, 0, 0.4885], ["La", "1b", 0.5, 0.5, 0.2434], ["La", "1b", 0.5, 0.5, 0.7415], ["Cu", "1a", 0, 0, 0.8017], ["Cu", "2c", 0.5, 0, 0.1197], ["Cu", "2c", 0.5, 0, 0.615], ["Sb", "1a", 0, 0, 0.1906], ["Sb", "1a", 0, 0, 0.683], ["Sb", "1b", 0.5, 0.5, 0.0475], ["Sb", "1b", 0.5, 0.5, 0.5439], ["Sb", "2c", 0.5, 0, 0.3666], ["Sb", "2c", 0.5, 0, 0.8722]], "relaxed_in": "r²SCAN", "before_relaxation": {"source": "a calculated one from the Materials Project", "space_group": "P4mm", "cell": {"a": 4.467, "c": 20.798}, "sites": [["La", "1a", 0, 0, 0], ["La", "1a", 0, 0, 0.4956], ["La", "1b", 0.5, 0.5, 0.2461], ["La", "1b", 0.5, 0.5, 0.7465], ["Cu", "1a", 0, 0, 0.8066], ["Cu", "2c", 0.5, 0, 0.1215], ["Cu", "2c", 0.5, 0, 0.6212], ["Sb", "1a", 0, 0, 0.1942], ["Sb", "1a", 0, 0, 0.6869], ["Sb", "1b", 0.5, 0.5, 0.0484], ["Sb", "1b", 0.5, 0.5, 0.5481], ["Sb", "2c", 0.5, 0, 0.3713], ["Sb", "2c", 0.5, 0, 0.8757]]}}, "values": {"formation_energy_eV_per_atom": -0.76, "energy_above_hull_meV_per_atom": 25, "cohesive_energy_eV_per_atom": 4.03, "band_gap_eV": 0.0, "states_at_fermi_level_per_eV_per_atom": 0.2, "unenhanced_sommerfeld_coefficient_mJ_per_K2_per_mol_of_atoms": 0.48, "density_g_per_cm3": 7.45, "volume_Å3_per_atom": 24.23, "magnetic_order": "none", "formation_energy_with_spin_orbit_eV_per_atom": -0.76, "band_gap_with_spin_orbit_eV": 0.0, "states_at_fermi_level_with_spin_orbit_per_eV_per_atom": 0.2, "dimensions_of_bonding": 3, "is_polar": true, "nearest_neighbours_Å": {"Cu–Sb": 2.5, "Sb–Sb": 3.13, "La–Sb": 3.28}, "neighbours": {"La1, La2 and La3": "8 Sb at 3.28 to 3.48 Å and 4 Cu at 3.35 to 3.46 Å [more Sb from 4.02 Å]", "La4": "8 Sb (4 at 3.36 and 4 at 3.53 Å) and 8 Cu (4 at 3.37 and 4 at 3.46 Å) [1 more Sb at 4.17 Å]", "Cu1": "5 Sb (1 at 2.50 and 4 at 2.66 Å) and 4 La at 3.37 Å", "Cu2 and Cu3": "4 Sb at 2.64 to 2.68 Å, 4 Cu at 3.13 Å and 4 La at 3.35 to 3.46 Å", "Sb1, Sb3 and Sb4": "4 Cu at 2.67 to 2.68 Å and 4 La at 3.28 to 3.34 Å", "Sb2": "5 Cu (1 at 2.50 and 4 at 2.64 Å) and 4 La at 3.36 Å", "Sb5": "4 Sb at 3.13 Å and 4 La (2 at 3.39 and 2 at 3.41 Å)", "Sb6": "2 Cu at 2.66 Å (112° apart), 4 Sb at 3.13 Å and 4 La (2 at 3.48 and 2 at 3.53 Å)"}, "lowest_mixture_of_other_formulas": [{"formula": "LaCuSb2", "space_group": "P4/nmm", "share_of_atoms": 0.941, "formation_energy_eV_per_atom": -0.834, "structure_is_from": "the Materials Project"}, {"formula": "Cu", "share_of_atoms": 0.059}], "energy_above_that_mixture_meV_per_atom": 25}, "notes_on_the_results": {"notes": ["No lower state came from starting with parallel spins."]}, "run_times": {"relaxation_and_ground_state": ["r²SCAN single point, 5 runs (17 atoms): from 27 s (32 k-points, spin-polarised) to 76 s (98 k-points, spin-polarised, light settings) on 4 vCPUs, summing to 4.5 min.", "r²SCAN relaxation (17 atoms, 98 k-points, 5 steps): 4 s on one H100 GPU.", "r²SCAN single point with band energies (17 atoms, 128 k-points, bands at 75 k-points): 2.0 min on 4 vCPUs (Intel Xeon).", "r²SCAN single point with density of states (17 atoms, 50 k-points, 400-point k-mesh for the density of states): 34 s on 4 vCPUs (AMD EPYC 9R45).", "r²SCAN+SOC single point with density of states (17 atoms, 50 k-points, 400-point k-mesh for the density of states): 8.5 min on 4 vCPUs (Intel Xeon Platinum 8488C).", "Together these used 62 vCPU-minutes and 4 s of an H100."]}}